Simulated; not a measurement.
{"formula": "InAs", "space_group": "P6_3mc", "property": "point defect", "of": {"defect": "O on As's site"}, "method": {"name": "HSE06 supercell at one k-point, with the atoms held where r²SCAN+rVV10 left them after a search in PBEsol, and corrected for its size", "program": "VASP 6.6.1, with our DFT code for the band gap and the permittivities, and pydefect 0.10.1 for the correction", "known_error": "Twenty donors' levels were 0.13 eV from measured ones on average, but the eight deeper than 0.1 eV were 0.3 off and the worst 1.2."}, "notes": ["Charges from +1 to −1 were calculated, in a supercell of 48 atoms whose images lie 11.1 Å apart. There, at one mean-value k-point, away from Γ, VASP relaxed eight defect structures with PBEsol, and then, with r²SCAN+rVV10, the best at each charge that the defect held. A relaxation stops, often at its first step in the second functional, once it is predicted to gain under 4 meV more in the first or 8 meV in the second, and that gain is counted. One that runs out of steps may have up to 50 meV left. The size correction (after Kumagai and Oba) uses a static permittivity of 13.1 to 14.5 by axis, from our DFT code's perturbation theory with r²SCAN. That functional gives this crystal a direct gap of only 0.21 eV, so the permittivity is a rough one, from a coarse k-mesh that avoids the points of high symmetry.", "A shallow level's depth isn't the hybrid's own, since the model takes its mass and permittivity from the study in r²SCAN."], "caution": "Some of these results are doubtful; see the notes after them.", "structure": {"cell": {"a": 4.291, "c": 7.054}, "sites": [["In", "2b", "1/3", "2/3", 0], ["As", "2b", "1/3", "2/3", 0.3743]], "relaxed_in": "r²SCAN+rVV10", "starting_structure": "a calculated one from the Open Quantum Materials Database"}, "values": {"host_band_gap_eV": 0.47, "stable_charges": [1, 0], "transition_levels": [{"charges": "+1/0", "above_valence_band_eV": 0.47, "below_conduction_band_eV": 0.0, "kind": "shallow donor"}]}, "ground_state": {"method": "r²SCAN+rVV10", "program": "our DFT code", "energy_above_hull_meV_per_atom": 7, "magnetic_order": "none"}, "notes_on_the_results": {"notes": ["VASP then ran HSE06 on two of the defect's structures and on the perfect cell, with the atoms held. Those are the states that were stable in r²SCAN or might become so, and the hybrid hasn't tested any other charge. The valence-band top is the perfect cell's highest level, moved by r²SCAN's step from its k-point to the true top, and the gap of 0.5 eV is HSE06's by our DFT code.", "As the Fermi level rises through the gap, the defect's charge goes from +1 to 0. (+1/0) is shallow: no deeper state of its electron was found, and a hydrogen-like model with a calculated band mass of 0.05 free-electron masses binds it by under 0.01 eV. No negative state was found to be stable in the gap.", "Counting from the valence-band top, the study from r²SCAN+rVV10's energies, in the same gap, has (+1/0) shallow, under 0.01 eV from the conduction-band bottom by a hydrogen-like model.", "At a charge of +1, it has 4 In at 2.34 Å, where As had 4 In at 2.63 Å.", "With so narrow a gap in r²SCAN the bands are far from parabolic, so the band mass is rough, and so is a shallow level's depth. Only the nearest neighbours are listed, so longer bonds may be left out.", "The remaining notes are on the crystal's structure and ground state.", "The crystal lies 7 meV per atom above another structure of this formula, a measured one (COD 1537448) in space group F-43m.", "In r²SCAN+rVV10, a gap as narrow as this crystal's is often half the real one, or less."]}, "run_times": {"this_property": ["Our DFT code, r²SCAN single point, 2 runs (4 atoms): 6 s (108 k-points) and 10 s (486 k-points) on 4 vCPUs (Intel Xeon).", "Our DFT code, r²SCAN single point with band energies, 3 runs (4 atoms): from 6 s (245 k-points, bands at 3 k-points) to 14 s (245 k-points, bands at 112 k-points) on 4 vCPUs, summing to 28 s.", "Our DFT code, HSE06 single point (4 atoms, 196 k-points): 16 s on 16 vCPUs (AMD EPYC).", "Our DFT code, HSE06 single point with band energies (4 atoms, 196 k-points, bands at 3 k-points): 43 s on 16 vCPUs (AMD EPYC).", "Our DFT code, r²SCAN DFPT permittivity and Born charges with their ground state (4 atoms, 75 k-points): 95 s on 4 vCPUs (AMD EPYC).", "Our DFT code, r²SCAN DFPT Γ-point phonons with their ground state (4 atoms, 75 k-points): 3.8 min on 4 vCPUs (AMD EPYC).", "pydefect, finite-size charge corrections, 9 runs: 2 s each on 4 vCPUs, summing to 18 s.", "Its runs, timed or not, include those on the perfect crystal, and the semilocal search for the defect's structures."]}}